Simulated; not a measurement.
{"formula": "Sc6SiTe3S2", "space_group": "C2/m", "property": "plasma frequency and Fermi velocity", "method": {"name": "r²SCAN", "program": "The DFT code and BoltzTraP2 26.3.1", "known_error": "In our tests on 28 metals, its plasma frequencies missed the measured ones by 13% in the median and were mostly too high, most of all in the magnets Fe and FeSn, at 1.7 and 2.6 times the measured."}, "notes": ["BoltzTraP2 interpolated the bands from 597 irreducible k-points. The sums over the Fermi surface are at 300 K, without spin–orbit coupling. The plasma frequency is Drude's, unscreened. All electrons are taken to have one mean free path λ, which isn't calculated. Correlations that make electrons heavier are left out."], "values": {"plasma_frequency_eV": 3.28, "rms_fermi_velocity_1e5_m_per_s": 4.36, "resistivity_times_mean_free_path_1e-16_ohm_m2": 20.6, "lowest_plasma_frequency_eV": 1.93, "highest_plasma_frequency_eV": 3.8, "resistivity_times_mean_free_path_along_best_axis_1e-16_ohm_m2": 15.4, "resistivity_times_mean_free_path_along_worst_axis_1e-16_ohm_m2": 55.3}, "structure": {"cell": {"a": 6.769, "b": 11.721, "c": 7, "beta": 108.8}, "sites": [["Sc", "4i", 0.2613, 0, 0.7936], ["Sc", "8j", 0.2342, 0.1652, 0.2067], ["Si", "2a", 0, 0, 0], ["Te", "2d", 0, 0.5, 0.5], ["Te", "4h", 0, 0.1672, 0.5], ["S", "4g", 0, 0.3334, 0]], "relaxed_in": "r²SCAN", "starting_structure": "a calculated one from the Alexandria database"}, "ground_state": {"method": "r²SCAN", "program": "dft", "energy_above_hull_meV_per_atom": 22, "magnetic_order": "none"}, "notes_on_the_results": {"notes": ["The plasma frequency is 3.80 eV along b, 3.75 at 2° from a and 1.93 at 2° from the normal to the ab plane, with a root mean square of 3.28. On their own k-mesh, these sums have 0.47 states per eV and atom at the Fermi level.", "The resistivity times λ is 15.4 × 10⁻¹⁶ Ω m² along b, 15.9 along a and 55.3 normal to the ab plane, with a harmonic mean of 20.6."]}, "run_times": {"this_property": ["r²SCAN single point with band energies, 5 runs (12 atoms, 192 k-points): from 13 s (bands at 86 k-points) to 34 s (bands at 320 k-points) on 16 vCPUs (AMD EPYC), summing to 2.0 min.", "BoltzTraP2, band interpolation and Boltzmann transport, 3 runs (12 atoms, 5 bands): from 2 s (86 irreducible k-points) to 5 s (597 irreducible k-points) on 4 vCPUs (AMD EPYC), summing to 10 s.", "Together these used 33 vCPU-minutes."]}}